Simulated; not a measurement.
{"material": "amorphous SiO₂/largely crystalline HfO₂ with an oxide layer of 75% B and 25% Zr", "family": "dipole layers between amorphous silica and largely crystalline hafnia", "design": {"dopant": "B", "codopant": "Zr", "share": 25}, "added_cations_1e14_per_cm2": {"B": 5.44, "Zr": 1.81}, "method": "Learned potentials made this structure. NEP89 quenched the two films, and PET-MAD relaxed them, and then, with every mass set to 25 u, melted the middle of the stack at 5000 K, held it at 3200 K for 4.5 ps, cooled it to 1400 K in 9 ps and then to 100 K, and relaxed it. r²SCAN at 500 eV (PAW, Γ point, dipole correction) then relaxed it for up to 12 steps, towards 0.12 eV/Å. Atoms tagged 0 stayed where the potentials put them, and those tagged 2 moved as one body. The undoped stacks' and crystalline oxides' values were calculated beforehand in the DFT code, with the same PAW files. A threshold shift is the vacuum step of a blank, which is the same stack with a layer of HfO₂, less this stack's.", "check_against_measurements": "This method missed its check: for six elements, differences between mean shifts were 0.32 V off, where 0.25 was allowed and predicting no change gives 0.44. That supports a large change's direction, and not its size. The other quantities are unchecked. No measured shift was compared for B. No measured shift was compared for Zr.", "limits": "There is no silicon channel, gate metal or fixed charge, and the layer was put at the interface by hand. The potentials have no explicit long-range electrostatics. PET-MAD's energies favour large dipoles more than r²SCAN's do, so it probably exaggerates differences between layers. The slab's free faces can set its gap. The melt's height is fixed by an assumed volume for each oxide, which the added thickness mostly repeats.", "note": "This is one small glass. Its step scatters from glass to glass by 0.6 to 1.2 V, depending on the layer, so only the mean of many is a prediction. A state's shares are as the DFT code divides it among the atoms, and another division would give other shares.", "zero_of_the_shifts": "The blank only adds HfO₂ to HfO₂, which should shift nothing, yet its vacuum step lies 0.26 ± 0.05 V from that of the stack with no layer, for an unknown cause. So the zero of these shifts is unsure by about that much, and those from the blank were mostly more negative than the measured ones. This layer's mean shift is negative from the blank and positive from the stack with no layer, so the calculation doesn't show which way it moves a threshold.", "threshold_shift_of_all_cells_V": {"mean": -0.006, "standard_error": 0.083, "cells": 126, "mean_from_the_stack_with_no_layer": 0.252}, "r2SCAN": {"vacuum_step_hafnia_less_silica_eV": -1.823, "slab_gap_eV": 3.85, "highest_filled_state_shares": {"O": 0.95, "Si": 0.02, "Hf": 0.02, "B": 0.01, "Zr": 0.0}, "lowest_empty_state_shares": {"O": 0.38, "Si": 0.0, "Hf": 0.51, "B": 0.01, "Zr": 0.09}, "threshold_shift_V": 0.239, "largest_force_left_eV_per_angstrom": 0.463, "dopants": {"B": {"effective_coordination_number": 2.9, "oxygen_bond_angstrom": 1.376, "share_of_its_oxygens_on_Si": 0.12, "share_of_its_oxygens_on_Hf": 0.75}, "Zr": {"effective_coordination_number": 5.24, "oxygen_bond_angstrom": 2.064, "share_of_its_oxygens_on_Si": 0.27, "share_of_its_oxygens_on_Hf": 0.64}}, "Si_O_Si_bridges": 43, "oxygens_on_one_Si": 10, "O_O_bonds": 0}, "structure_from_the_learned_potentials": {"cell_angstrom": [10.5, 10.5, 29.0], "elements": "O O Si O O O O Si O O O Si O O O Si O Si Si O O O O O O O Si O Si Si O O O Si O O Si O Si O Si O O O O Si O O Si O Si O O O O Si O O Si O O Si Si O O Si Si O Si Si O O O Hf O Hf O Hf Hf Hf Hf Hf O O O O O Hf O O O O O O O Hf O Hf O Hf O Hf O O Hf O Hf O Hf O O O Hf O O O O Hf O O O O O Hf O Hf Hf O O O Hf O Hf O O O O Hf O Hf O O O O O O B B O O O Zr O B O O B O B O O B O O Zr", "tags": "011101100111100111110100110110010101000001100110000011000111101100001101111222121222221211121211222122211122121111222122121211211211111122222121111111111111111111111", "positions_angstrom": [[8.967, 6.445, 8.397], [8.066, 7.118, 16.875], [3.314, 6.941, 13.537], [4.921, 6.262, 10.287], [9.405, 0.626, 8.283], [9.975, 7.373, 12.384], [9.401, 5.2, 10.595], [9.169, 3.607, 6.528], [5.308, 5.463, 5.57], [2.238, 7.31, 17.681], [8.195, 8.105, 14.278], [8.914, 6.442, 11.575], [4.676, 6.234, 12.952], [7.286, 8.563, 8.161], [1.901, 3.538, 7.81], [0.897, 0.666, 12.149], [8.4, 0.336, 10.723], [2.032, 4.362, 9.144], [9.63, 10.464, 9.747], [2.827, 9.419, 9.906], [4.008, 9.13, 7.65], [3.632, 4.605, 9.177], [6.119, 5.39, 8.002], [0.86, 5.498, 9.071], [4.675, 9.992, 11.549], [6.667, 9.011, 16.019], [3.455, 10.267, 8.645], [8.236, 2.823, 11.884], [3.183, 9.316, 11.505], [6.698, 5.622, 6.45], [3.082, 10.198, 5.488], [0.416, 0.513, 10.577], [2.336, 0.606, 7.822], [7.312, 7.566, 15.512], [7.866, 4.524, 6.103], [1.388, 2.2, 12.513], [9.377, 0.523, 6.656], [7.292, 7.122, 6.095], [1.704, 3.716, 6.208], [3.676, 7.601, 5.354], [1.979, 0.696, 6.227], [2.203, 10.251, 12.357], [8.082, 5.545, 12.645], [3.804, 6.419, 7.534], [4.608, 0.813, 9.168], [2.513, 2.996, 11.601], [6.211, 1.591, 11.058], [8.884, 2.026, 6.204], [8.414, 7.812, 9.072], [9.402, 3.874, 8.113], [4.685, 5.792, 8.725], [0.396, 0.261, 6.079], [1.608, 3.378, 10.329], [2.976, 7.896, 12.236], [2.661, 4.949, 5.645], [9.754, 5.168, 9.018], [0.123, 4.007, 5.846], [2.152, 5.849, 13.94], [7.631, 1.307, 11.745], [6.003, 4.3, 11.685], [7.958, 7.356, 10.582], [7.172, 8.71, 6.527], [7.395, 4.089, 12.481], [3.636, 1.89, 11.314], [8.358, 9.813, 6.158], [4.127, 9.036, 6.033], [3.829, 6.07, 5.951], [2.122, 2.226, 5.651], [4.712, 5.281, 11.65], [4.805, 0.941, 10.788], [5.762, 9.239, 5.861], [9.627, 8.873, 9.379], [8.924, 4.422, 15.356], [7.143, 0.295, 15.07], [5.518, 1.965, 17.675], [3.811, 9.419, 22.111], [0.31, 5.538, 23.591], [2.058, 1.582, 23.214], [3.789, 8.536, 18.374], [7.307, 4.175, 22.121], [5.442, 5.896, 19.565], [2.06, 6.834, 23.219], [9.05, 5.585, 21.639], [7.312, 7.983, 23.646], [9.047, 0.334, 21.628], [0.309, 7.98, 23.642], [5.385, 7.254, 18.026], [0.309, 4.172, 22.116], [7.274, 9.699, 19.954], [3.861, 1.701, 19.624], [7.492, 4.327, 19.918], [5.562, 8.304, 21.83], [5.514, 4.352, 18.346], [2.058, 5.584, 21.636], [7.402, 6.901, 19.549], [3.723, 3.25, 18.231], [7.307, 2.73, 23.643], [7.309, 9.421, 22.111], [9.056, 3.058, 21.827], [9.001, 5.708, 19.484], [9.058, 8.304, 21.827], [0.308, 9.42, 22.112], [7.304, 0.288, 23.585], [0.409, 4.245, 19.876], [7.12, 8.452, 18.16], [9.002, 4.558, 17.735], [9.055, 1.584, 23.213], [5.558, 3.058, 21.829], [2.016, 0.619, 19.565], [5.561, 5.587, 21.637], [3.724, 9.72, 20.011], [0.389, 9.737, 19.936], [0.47, 8.536, 17.729], [4.324, 5.129, 15.939], [3.811, 0.285, 23.584], [2.061, 3.055, 21.824], [0.31, 2.728, 23.636], [9.128, 0.34, 19.482], [5.556, 0.335, 21.625], [3.81, 7.979, 23.641], [7.913, 1.823, 16.434], [2.06, 8.305, 21.827], [0.165, 6.86, 19.113], [5.561, 6.834, 23.224], [6.644, 4.375, 16.158], [2.384, 5.996, 15.923], [5.557, 1.581, 23.214], [3.678, 7.053, 19.806], [1.735, 2.555, 18.694], [0.301, 0.287, 23.584], [5.618, 0.658, 19.505], [9.131, 0.054, 15.631], [2.066, 5.864, 19.39], [9.057, 9.202, 18.189], [0.396, 8.287, 15.776], [0.132, 1.821, 20.083], [7.306, 5.538, 23.601], [9.058, 6.835, 23.223], [3.806, 2.727, 23.643], [3.809, 4.171, 22.118], [2.056, 0.332, 21.631], [2.538, 4.839, 17.772], [3.809, 5.537, 23.593], [3.696, 4.517, 20.037], [5.384, 1.103, 15.431], [7.438, 1.665, 19.323], [0.694, 2.915, 19.495], [7.614, 4.145, 15.156], [3.408, 7.598, 15.034], [0.364, 5.39, 16.35], [3.366, 4.355, 11.891], [7.229, 3.266, 18.038], [9.807, 1.161, 17.713], [4.769, 1.696, 16.449], [10.316, 10.461, 13.127], [5.438, 9.786, 18.098], [9.663, 4.85, 16.461], [7.094, 3.642, 14.021], [9.07, 1.018, 16.592], [7.408, 0.593, 13.181], [2.089, 9.839, 17.965], [5.614, 5.36, 15.754], [3.514, 2.16, 16.538], [6.196, 6.454, 15.153], [10.056, 8.661, 13.962]]}, "structure_after_r2SCAN": {"cell_angstrom": [10.5, 10.5, 29.0], "elements": "O O Si O O O O Si O O O Si O O O Si O Si Si O O O O O O O Si O Si Si O O O Si O O Si O Si O Si O O O O Si O O Si O Si O O O O Si O O Si O O Si Si O O Si Si O Si Si O O O Hf O Hf O Hf Hf Hf Hf Hf O O O O O Hf O O O O O O O Hf O Hf O Hf O Hf O O Hf O Hf O Hf O O O Hf O O O O Hf O O O O O Hf O Hf Hf O O O Hf O Hf O O O O Hf O Hf O O O O O O B B O O O Zr O B O O B O B O O B O O Zr", "tags": "011101100111100111110100110110010101000001100110000011000111101100001101111222121222221211121211222122211122121111222122121211211211111122222121111111111111111111111", "positions_angstrom": [[8.967, 6.445, 8.397], [8.137, 7.853, 17.12], [3.329, 7.219, 13.444], [4.916, 6.234, 10.314], [9.405, 0.626, 8.283], [9.998, 7.351, 12.242], [9.367, 5.182, 10.584], [9.169, 3.607, 6.528], [5.308, 5.463, 5.57], [2.301, 8.288, 17.653], [8.578, 8.258, 14.448], [8.876, 6.441, 11.52], [4.622, 6.285, 13.028], [7.286, 8.563, 8.161], [1.901, 3.538, 7.81], [0.875, 0.679, 12.138], [8.407, 0.396, 10.717], [2.027, 4.363, 9.141], [9.626, 10.477, 9.743], [2.774, 9.49, 9.889], [4.008, 9.13, 7.65], [3.627, 4.606, 9.179], [6.119, 5.39, 8.002], [0.86, 5.498, 9.071], [4.648, 10.091, 11.547], [7.051, 9.802, 15.937], [3.455, 10.267, 8.645], [8.216, 2.936, 11.799], [3.18, 9.396, 11.453], [6.698, 5.622, 6.45], [3.082, 10.198, 5.488], [0.423, 0.523, 10.566], [2.336, 0.606, 7.822], [7.501, 8.212, 15.644], [7.866, 4.524, 6.103], [1.385, 2.193, 12.52], [9.377, 0.523, 6.656], [7.292, 7.122, 6.095], [1.704, 3.716, 6.208], [3.676, 7.601, 5.354], [1.979, 0.696, 6.227], [2.132, 10.186, 12.392], [8.007, 5.624, 12.616], [3.804, 6.419, 7.534], [4.608, 0.813, 9.168], [2.488, 3.032, 11.618], [6.215, 1.679, 10.954], [8.884, 2.026, 6.204], [8.414, 7.812, 9.072], [9.402, 3.874, 8.113], [4.685, 5.792, 8.725], [0.396, 0.261, 6.079], [1.595, 3.387, 10.334], [3.056, 7.9, 11.986], [2.661, 4.949, 5.645], [9.754, 5.168, 9.018], [0.123, 4.007, 5.846], [1.961, 6.432, 13.957], [7.621, 1.417, 11.666], [5.91, 4.305, 11.85], [7.905, 7.352, 10.555], [7.172, 8.71, 6.527], [7.379, 4.141, 12.502], [3.64, 1.965, 11.312], [8.358, 9.813, 6.158], [4.127, 9.036, 6.033], [3.829, 6.07, 5.951], [2.122, 2.226, 5.651], [4.651, 5.322, 11.715], [4.801, 1.021, 10.765], [5.762, 9.239, 5.861], [9.612, 8.879, 9.416], [8.874, 5.063, 15.288], [7.28, 1.171, 15.034], [5.526, 2.914, 17.576], [3.819, 10.471, 21.981], [0.318, 6.589, 23.461], [2.066, 2.634, 23.084], [3.827, 9.523, 18.295], [7.315, 5.227, 21.991], [5.474, 6.891, 19.448], [2.068, 7.886, 23.089], [9.058, 6.637, 21.509], [7.32, 9.034, 23.516], [9.055, 1.386, 21.498], [0.317, 9.032, 23.512], [5.424, 8.264, 17.941], [0.317, 5.223, 21.986], [7.302, 10.734, 19.831], [3.853, 2.742, 19.449], [7.454, 5.423, 19.798], [5.57, 9.356, 21.7], [5.518, 5.356, 18.205], [2.066, 6.636, 21.506], [7.371, 7.987, 19.584], [3.715, 4.272, 17.979], [7.315, 3.782, 23.514], [7.317, 10.472, 21.981], [9.064, 4.11, 21.697], [8.933, 6.781, 19.241], [9.066, 9.356, 21.697], [0.316, 10.472, 21.983], [7.312, 1.34, 23.455], [0.446, 5.268, 19.751], [7.158, 9.468, 18.143], [8.978, 5.378, 17.646], [9.063, 2.636, 23.083], [5.566, 4.11, 21.7], [2.022, 1.653, 19.42], [5.569, 6.638, 21.508], [3.764, 10.774, 19.88], [0.394, 10.763, 19.833], [0.503, 9.478, 17.604], [4.276, 5.91, 15.936], [3.819, 1.337, 23.454], [2.069, 4.107, 21.694], [0.318, 3.78, 23.507], [9.16, 1.375, 19.38], [5.564, 1.387, 21.496], [3.818, 9.031, 23.512], [7.898, 2.81, 16.486], [2.068, 9.357, 21.697], [0.172, 7.872, 18.985], [5.569, 7.886, 23.094], [6.541, 5.007, 15.902], [2.214, 6.941, 15.904], [5.565, 2.632, 23.084], [3.723, 8.078, 19.742], [1.737, 3.567, 18.532], [0.309, 1.339, 23.454], [5.593, 1.673, 19.378], [9.256, 1.199, 15.577], [2.098, 6.879, 19.325], [9.099, 10.229, 18.038], [0.66, 8.756, 15.724], [0.186, 2.854, 20.005], [7.314, 6.59, 23.471], [9.066, 7.887, 23.093], [3.814, 3.779, 23.514], [3.817, 5.223, 21.988], [2.064, 1.384, 21.501], [2.448, 5.832, 17.679], [3.817, 6.589, 23.463], [3.704, 5.532, 19.886], [5.444, 1.82, 15.425], [7.419, 2.695, 19.316], [0.726, 3.943, 19.37], [7.616, 4.564, 15.11], [3.45, 8.186, 14.742], [0.268, 6.17, 16.211], [3.28, 4.424, 11.958], [7.198, 4.211, 17.984], [9.849, 2.257, 17.694], [4.807, 2.526, 16.358], [10.269, 10.454, 13.088], [5.492, 10.772, 17.962], [9.6, 5.576, 16.358], [7.319, 3.676, 14.087], [9.117, 2.105, 16.566], [7.383, 0.812, 13.142], [2.083, 10.805, 17.856], [5.576, 6.115, 15.699], [3.547, 2.999, 16.409], [6.221, 7.279, 15.321], [10.364, 8.597, 13.783]]}, "run_times": ["melt and quench of 2 cells with the learned potential PET-MAD, 64 runs (165 atoms): 2,003 to 8,393 s each on 4 vCPUs (AMD EPYC, Intel Xeon).", "r²SCAN relaxation, 128 runs (165 atoms): 113 to 844 s each on 16 vCPUs (AMD EPYC, Intel Xeon).", "HSE06 single point, 4 runs (165 atoms): 447 to 680 s each on 16 vCPUs (AMD EPYC, Intel Xeon)."]}